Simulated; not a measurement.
{"formula": "MgRh4Se8", "space_group": "F-43m", "property": "band gap", "method": {"name": "HSE06, without phonons or spin–orbit coupling", "program": "dft", "known_error": "In our tests HSE06 closed several narrow gaps, of up to 0.3 eV, and an optical one of 0.75 eV. A zero can also be false where the real crystal has a lower symmetry."}, "notes": ["The calculation keeps the crystal's symmetry, so it could miss a gap that needs orbitals or charges to order, or atoms to pair."], "values": {"band_gap_eV": 0.0}, "structure": {"cell": {"a": 10.493}, "sites": [["Mg", "4a", 0, 0, 0], ["Rh", "16e", 0.3781, 0.3781, 0.3781], ["Se", "16e", 0.1391, 0.1391, 0.1391], ["Se", "16e", 0.6134, 0.6134, 0.6134]], "relaxed_in": "r²SCAN", "starting_structure": "a calculated one from the Alexandria database"}, "ground_state": {"method": "r²SCAN", "program": "dft", "energy_above_hull_meV_per_atom": 91, "band_gap_eV": 0.0, "magnetic_order": "none"}, "run_times": {"this_property": ["HSE06 single point with band energies (13 atoms, 4×4×4 k-mesh, bands at 3 k-points): 69 s on 16 vCPUs (Intel Xeon).", "HSE06 single point (13 atoms, 4×4×4 k-mesh): 35 s on 16 vCPUs (Intel Xeon).", "Together these used 28 vCPU-minutes."]}}